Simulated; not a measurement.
{"formula": "Ca2SiO4", "space_group": "I4/mmm", "property": "band gap", "method": {"name": "HSE06, without phonons or spin–orbit coupling, but for the values that name the coupling", "program": "dft"}, "notes": ["Coordinates of k are in the reciprocal axes of the conventional cell."], "values": {"band_gap_eV": 6.12, "gap_type": "indirect", "valence_top_at": "zone-boundary point k = (0.5, 0.5, 0)", "conduction_bottom_at": "zone-boundary point k = (0, 0, 1)", "least_direct_gap_eV": 6.95, "least_direct_gap_at": "zone-boundary point k = (0, 0, 1)", "band_gap_with_spin_orbit_eV": 6.12}, "structure": {"cell": {"a": 3.567, "c": 11.638}, "sites": [["Ca", "4e", 0, 0, 0.3538], ["Si", "2a", 0, 0, 0], ["O", "4c", 0, 0.5, 0], ["O", "4e", 0, 0, 0.1553]], "relaxed_in": "r²SCAN", "starting_structure": "a calculated one from the Materials Project"}, "ground_state": {"method": "r²SCAN", "program": "dft", "energy_above_hull_meV_per_atom": 153, "band_gap_eV": 4.92, "magnetic_order": "none"}, "notes_on_the_results": {"notes": ["Spin–orbit coupling doesn't change the gap in r²SCAN on this structure, and so is taken not to change HSE06's.", "The remaining notes are on the crystal's structure and ground state.", "The crystal lies 153 meV per atom above another structure of this formula, a measured one (COD 9014595) in space group Pnma."], "on_the_method": {"known_error": "In our tests on 19 crystals other than halides to which it gave over 6 eV, HSE06 missed the measured gap, mostly an edge of absorption, by 0.65 eV on average, and was usually too narrow."}}, "run_times": {"this_property": ["HSE06 single point with band energies (7 atoms, 64 k-points, bands at 2 k-points): 66 s on 16 vCPUs (AMD EPYC).", "r²SCAN+SOC single point with band energies (7 atoms, 147 k-points, with a search for the band edges): 14 s on 16 vCPUs (Intel Xeon).", "Together these used 21 vCPU-minutes.", "Of these, the runs added for a study of the band edges with spin–orbit coupling used 3.7 vCPU-minutes."]}}